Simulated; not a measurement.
{"formula": "YAuSn", "space_group": "P6_3mc", "property": "Seebeck coefficient against doping and temperature", "of": {"carriers": "electrons"}, "method": {"name": "Boltzmann equation at a constant relaxation time, on HSE06's bands with spin–orbit coupling, as our own script fitted them to its levels and r²SCAN's", "program": "The DFT code and BoltzTraP2 26.3.1", "known_error": "In our tests on five undoped semimetals at 300 K, it had the wrong sign in two, and missed the measured coefficients by 8 to 79 μV/K, while it gave another, Fe₂VAl, a false gap of about 1 eV. In later tests with the DFT code on ScAs and WSi₂, whose bands overlap by over 1 eV, it had the right signs, and missed their small coefficients by up to 7 μV/K. Our only test on a doped crystal whose bands overlap by over 0.1 eV in r²SCAN was Cu₃SbSe₄, which is really a semiconductor, and there it missed measured coefficients by up to 370 μV/K."}, "notes": ["BoltzTraP2 interpolated the bands from 667 k-points that symmetry leaves distinct, and misses further points near the edges by about 3 meV.", "Each mass is that of one parabolic band with as many electrons and the same conductivity or Seebeck coefficient. Those are of the electrons alone, and count the undoped crystal's own among them.", "The values without an axis are for grains of all orientations side by side.", "While one sign of carrier conducts, the coefficient depends on how the relaxation time changes with energy, and not on its length. The second set of values has scattering in proportion to the density of states, which in doped crystals missed measurements by more, nearly always falling short, and sometimes had the wrong sign. Among undoped semimetals it had the measured sign in CoSi, NbP, NbAs, TaAs and ScAs, but on r²SCAN's bands not in Fe₂VAl.", "Doping only moves the Fermi level in the static crystal's bands, which is crude at 10²¹ per cm³. Phonon drag and polarons are left out, and whether the crystal can be so doped or so heated isn't calculated.", "The remaining notes are on the crystal's structure and ground state.", "A real form can lie above another if it is made at high pressure or temperature. DFT can also misrank two forms, as r²SCAN puts rutile above anatase, and hcp Co above bcc."], "caution": "Some of these results are doubtful; see the notes after them.", "structure": {"cell": {"a": 4.669, "c": 7.481}, "sites": [["Y", "2a", 0, 0, 0], ["Au", "2b", "1/3", "2/3", 0.1712], ["Sn", "2b", "1/3", "2/3", 0.775]], "relaxed_in": "r²SCAN", "starting_structure": "a measured one from the Crystallography Open Database"}, "values": {"net_doping_per_cm3": [1e+18, 1e+19, 1e+20, 1e+21], "seebeck_coefficient_microvolt_per_K": {"300 K": [-15, -15, -18, -24], "600 K": [-20, -21, -26, -45], "900 K": [-20, -20, -27, -56]}, "seebeck_coefficient_with_scattering_by_density_of_states_microvolt_per_K": {"300 K": [61, 59, 48, 24], "600 K": [94, 94, 97, 61], "900 K": [80, 81, 89, 95]}, "seebeck_coefficient_by_axis_microvolt_per_K": {"a": {"300 K": [-13, -13, -15, -21], "600 K": [-16, -16, -21, -37], "900 K": [-14, -15, -20, -44]}, "c": {"300 K": [-26, -27, -30, -40], "600 K": [-41, -42, -50, -76], "900 K": [-48, -50, -61, -98]}}, "conductivity_over_relaxation_time_1e18_per_ohm_m_s": {"300 K": [48, 49, 51, 73], "600 K": [50, 50, 52, 72], "900 K": [53, 53, 54, 72]}, "conductivity_over_relaxation_time_by_axis_1e18_per_ohm_m_s": {"a": {"300 K": [61, 62, 64, 88], "600 K": [63, 63, 65, 86], "900 K": [67, 67, 68, 85]}, "c": {"300 K": [22, 23, 24, 43], "600 K": [24, 24, 25, 44], "900 K": [26, 26, 27, 46]}}, "undoped_seebeck_coefficient_microvolt_per_K": {"300 K": -15, "600 K": -20, "900 K": -19}, "undoped_seebeck_coefficient_with_scattering_by_density_of_states_microvolt_per_K": {"300 K": 61, "600 K": 94, "900 K": 80}, "undoped_seebeck_coefficient_by_axis_microvolt_per_K": {"a": {"300 K": -13, "600 K": -16, "900 K": -14}, "c": {"300 K": -26, "600 K": -41, "900 K": -48}}, "undoped_conductivity_over_relaxation_time_1e18_per_ohm_m_s": {"300 K": 48, "600 K": 50, "900 K": 53}, "undoped_conductivity_over_relaxation_time_by_axis_1e18_per_ohm_m_s": {"a": {"300 K": 61, "600 K": 63, "900 K": 67}, "c": {"300 K": 22, "600 K": 23, "900 K": 26}}, "undoped_carriers_of_each_sign_per_cm3": {"300 K": 2.1e+20, "600 K": 2.4e+20, "900 K": 2.8e+20}, "fermi_level_above_the_conduction_band_bottom_eV": {"300 K": [0.09, 0.09, 0.11, 0.23], "600 K": [0.06, 0.07, 0.09, 0.22], "900 K": [0.03, 0.03, 0.05, 0.19]}, "conductivity_mass_in_electron_masses": {"300 K": [0.49, 0.49, 0.51, 0.68], "600 K": [0.56, 0.56, 0.58, 0.72], "900 K": [0.64, 0.64, 0.66, 0.76]}, "seebeck_mass_in_electron_masses": {"300 K": [1.3, 1.3, 1.4, 1.7], "600 K": [1.5, 1.5, 1.5, 1.8], "900 K": [1.6, 1.6, 1.6, 1.8]}, "highest_power_factor_over_relaxation_time_1e10_W_per_m_K2_s": {"300 K": 4.3, "600 K": 14, "900 K": 22}, "doping_at_that_power_factor_per_cm3": {"300 K": 1e+21, "600 K": 1e+21, "900 K": 1e+21}, "seebeck_coefficient_at_that_power_factor_microvolt_per_K": {"300 K": -24, "600 K": -45, "900 K": -56}, "overlap_of_these_bands_eV": 0.76}, "ground_state": {"method": "r²SCAN", "program": "dft", "energy_above_hull_meV_per_atom": 51, "magnetic_order": "none"}, "notes_on_the_results": {"notes": ["The bands are r²SCAN's, corrected by a fit to HSE06's own levels at 50 k-points. Near the edges the fit misses a point that is left out of it by about 14 meV, on average.", "The bands have an overlap of 0.76 eV, against an overlap of 0.65 eV in r²SCAN with spin–orbit coupling. A narrow gap or an overlap can change much with the method, and these results with it.", "Within 0.3 eV of their bottom, the conduction bands have minima at M (3 valleys). Valleys with a barrier of under 15 meV between them count as one.", "If the real crystal has a gap, even HSE06 may leave it too narrow or closed, since the structure was relaxed without one, which can move the bonds that set it.", "The undoped crystal's own electrons and holes change the coefficient by 10 μV/K or more up to 10²¹ per cm³ at 300 K, up to 10²¹ at 600 K and up to 10²¹ at 900 K, and the second set's often at heavier doping and lower temperature too. Those values hang on the overlap, and on giving electrons and holes the same relaxation time.", "The undoped values hang on the overlap, and the coefficient above all on the assumption that electrons and holes have the same relaxation time. At 300, 600 and 900 K the two sets disagree even in its sign, so the bands alone don't settle it.", "The highest power factor is sought among the dopings of 10¹⁷ to 10²¹ per cm³ that give the coefficient the carriers' own sign, and leave the Fermi level within 0.5 eV of the overlap. At 300, 600 and 900 K it is still rising at one of those limits. At 300, 600 and 900 K its coefficient is under 100 μV/K in size, so the carriers' own conduction of heat would leave a poor thermoelectric.", "The remaining notes are on the crystal's structure and ground state.", "The crystal lies 51 meV per atom above another structure of this formula, one built by analogy with a form of HoAuSn, in space group F-43m."]}, "run_times": {"this_property": ["r²SCAN+SOC single point with band energies, 10 runs (6 atoms, 486 k-points): from 13 s (bands at 8 k-points) to 32 s (bands at 125 k-points) on 16 vCPUs (AMD EPYC), summing to 3.9 min.", "Gaussian-process model of a hybrid's correction to the bands, 4 runs: 2 to 6 s each on 4 vCPUs (Intel Xeon), summing to 14 s.", "HSE06+SOC single point with band energies, 3 runs (6 atoms, 48 k-points, light settings): from 2.0 min (bands at 12 k-points) to 2.6 min (bands at 18 k-points) on 16 vCPUs (AMD EPYC), summing to 7.0 min.", "BoltzTraP2, band interpolation and Boltzmann transport (6 atoms, 20 bands, 667 irreducible k-points): 32 s on 4 vCPUs (Intel Xeon).", "BoltzTraP2, band interpolation and search for valleys (6 atoms, 20 bands, 667 irreducible k-points): 25 s on 4 vCPUs (Intel Xeon).", "Together these used 3.0 vCPU-hours."]}}